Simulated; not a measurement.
{"formula": "K4Zn2GeSi", "space_group": "Amm2", "property": "electric field gradients and quadrupole couplings", "method": {"name": "r²SCAN", "program": "dft", "known_error": "In our tests on 74 crystals, 83 quadrupole couplings of various elements lay typically 10% from the measured ones, and within 25% four times in five, though small ones can be far off."}, "notes": ["The gradients are for atoms at rest. Vzz is the tensor's principal value of largest size. A coupling is the size of eQVzz/h, for the isotope's tabulated quadrupole moment Q (Stone, IAEA, INDC(NDS)-0833, 2021). A site's number counts its element's sites in the structure's order."], "caution": "Some of these results are doubtful; see the notes after them.", "structure": {"cell": {"a": 6.067, "b": 10.425, "c": 7.776}, "sites": [["K", "4d", 0, 0.1679, 0], ["K", "4e", 0.5, 0.1685, 0.2875], ["Zn", "4c", 0.2518, 0, 0.6459], ["Ge", "2a", 0, 0, 0.4079], ["Si", "2b", 0.5, 0, 0.878]], "relaxed_in": "r²SCAN", "starting_structure": "a calculated one from the Open Quantum Materials Database"}, "values": {"sites": {"K1": {"Vzz_1e21_V_per_m2": -1.06, "asymmetry": 0.24, "isotope": "39K", "quadrupole_coupling_size_MHz": 1.54, "highest_NQR_line_MHz": 0.779}, "K2": {"Vzz_1e21_V_per_m2": -1.12, "asymmetry": 0.16, "isotope": "39K", "quadrupole_coupling_size_MHz": 1.63, "highest_NQR_line_MHz": 0.821}, "Zn": {"Vzz_1e21_V_per_m2": -14.4, "asymmetry": 0.25, "Vzz_axis": "along its bonds to Ge and Si", "isotope": "67Zn", "quadrupole_coupling_size_MHz": 42.5, "highest_NQR_line_MHz": 12.6}, "Ge": {"Vzz_1e21_V_per_m2": -1.35, "asymmetry": 0.06, "isotope": "73Ge", "quadrupole_coupling_size_MHz": 6.4, "highest_NQR_line_MHz": 1.07}, "Si": {"Vzz_1e21_V_per_m2": 0.47, "asymmetry": 0.9}}}, "ground_state": {"method": "r²SCAN", "program": "dft", "energy_above_hull_meV_per_atom": 0, "magnetic_order": "none"}, "notes_on_the_results": {"notes": ["Where the asymmetry is near 1, Vzz's sign and axis say little.", "The remaining notes are on the crystal's structure and ground state.", "At its size, the gap in r²SCAN is typically 20 to 40% too narrow, by our tests, and can be under half the real one."]}, "run_times": {"this_property": ["r²SCAN single point with electric field gradients (8 atoms, 144 k-points): 14 s on 4 vCPUs (Intel Xeon)."]}}